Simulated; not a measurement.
{"formula": "MnH3C7O3", "space_group": "P-1", "property": "relaxed structure and formation energy", "method": {"name": "r²SCAN+rVV10", "program": "dft", "known_error": "On molecular and organic crystals with hydrogen in our tests, none with a Hubbard U, it put 14 formation energies 0.1 eV per atom below their measured enthalpies, and made volumes 5% too small, on average. Its competing phases and elements may have used any of our builds. Put on one zero, their energies agreed within 0.13 meV per atom in nine of ten, but about one magnetic run in fifty ended in another state."}, "notes": ["The hull is built from a list of measured and predicted phases of these elements, in the same method. Most of those were relaxed by a learned potential and then loosely by DFT, which in a few left the potential's cell as it was.", "In our tests the cohesive energies of 22 transition metals missed by 0.4 eV per atom on average, and a compound carries its elements' errors in proportion.", "The formation energy leaves out zero-point energy, which matters with so much hydrogen.", "The cohesive energy is relative to free atoms, and not to free molecules.", "An organic compound can lie far above the hull and still keep, since its bonds change only over high barriers.", "A label such as H1 counts that element's sites, in the structure's order.", "The formation energy is relative to antiferromagnetic δ-Mn (lower in r²SCAN+rVV10 than its usual form), H₂ molecules, graphite and O₂ molecules.", "Our list of phases has no other structure of this formula, so none was compared.", "In a crystal of molecules, the gap in r²SCAN+rVV10 was typically 35 to 45% narrower than by G₀W₀ in our tests."], "values": {"formation_energy_eV_per_atom": -0.347, "energy_above_hull_meV_per_atom": 383, "cohesive_energy_eV_per_atom": 5.56, "band_gap_eV": 2.72, "gap_is_direct": true, "least_direct_gap_eV": 2.72, "density_g_per_cm3": 1.98, "volume_Å3_per_atom": 11.41, "magnetic_order": "none", "dimensions_of_bonding": 0, "is_polar": false, "nearest_neighbours_Å": {"H–C": 1.08, "C–O": 1.15, "C–C": 1.42, "Mn–C": 1.76}, "neighbours": {"Mn": "8 C (3 at 1.76 to 1.78 and 5 at 2.12 to 2.23 Å)", "H1, H2 and H3": "1 C at 1.08 Å", "C1, C3 and C4": "1 H at 1.08 Å, 2 C at 1.42 to 1.44 Å (C–C–C 107 to 111°) and 1 Mn at 2.12 to 2.13 Å", "C2": "3 C (2 at 1.44 and 1 at 1.47 Å) and 2 Mn at 2.23 Å", "C5, C6 and C7": "1 O at 1.15 to 1.16 Å and 1 Mn at 1.76 to 1.78 Å (O–C–Mn 177 to 178°)", "O1, O2 and O3": "1 C at 1.15 to 1.16 Å"}, "lowest_mixture_of_other_formulas": [{"formula": "C", "share_of_atoms": 0.5}, {"formula": "MnO(OH)", "space_group": "P2_1/c", "share_of_atoms": 0.286, "formation_energy_eV_per_atom": -1.754, "structure_is_from": "the Materials Project"}, {"formula": "H2O", "space_group": "R-3", "share_of_atoms": 0.214, "formation_energy_eV_per_atom": -1.067, "structure_is_from": "the Materials Project"}], "energy_above_that_mixture_meV_per_atom": 383}, "measured": ["Measured at 150 K: a = 6.764 Å, b = 6.990 Å, c = 8.232 Å, α = 74.42°, β = 78.27° and γ = 65.75° (Journal of the American Chemical Society, 2002; COD 4115180). The relaxed volume is 6.0% smaller. In the measured cell, the relaxed fractional coordinates put every atom but H within 0.09 Å of its measured place, and every H within 0.24 Å. A measured place of H is often rough, above all where it was found with X-rays, which hardly see H and put it too near the atom that it is bonded to.", "Measured: volume 12.14 Å³/atom (150 K, diffraction)."], "structure": {"cell": {"a": 6.597, "b": 6.837, "c": 8.13, "alpha": 74.3, "beta": 77.5, "gamma": 65.68}, "sites": [["Mn", "2i", 0.1694, 0.3657, 0.2203], ["H", "2i", 0.031, 0.0679, 0.1257], ["H", "2i", 0.2335, 0.7044, 0.637], ["H", "2i", 0.2655, 0.2878, 0.7358], ["C", "2i", 0.0114, 0.7605, 0.8817], ["C", "2i", 0.0492, 0.3919, 0.9766], ["C", "2i", 0.1552, 0.6368, 0.7567], ["C", "2i", 0.1692, 0.4163, 0.8063], ["C", "2i", 0.2116, 0.1896, 0.4228], ["C", "2i", 0.2458, 0.5574, 0.2784], ["C", "2i", 0.4442, 0.2121, 0.1338], ["O", "2i", 0.2375, 0.0705, 0.5549], ["O", "2i", 0.2918, 0.6802, 0.3214], ["O", "2i", 0.3823, 0.8887, 0.9281]], "relaxed_in": "r²SCAN+rVV10", "before_relaxation": {"source": "a measured one from the Crystallography Open Database", "space_group": "P-1", "cell": {"a": 6.764, "b": 6.99, "c": 8.232, "alpha": 74.42, "beta": 78.27, "gamma": 65.75}, "sites": [["Mn", "2i", 0.1673, 0.3628, 0.2173], ["H", "2i", 0.0405, 0.0919, 0.1159], ["H", "2i", 0.2191, 0.7036, 0.6651], ["H", "2i", 0.2387, 0.3216, 0.7399], ["C", "2i", 0.0069, 0.7586, 0.8894], ["C", "2i", 0.049, 0.3961, 0.9745], ["C", "2i", 0.1471, 0.6434, 0.7643], ["C", "2i", 0.1649, 0.4265, 0.8076], ["C", "2i", 0.2107, 0.1904, 0.421], ["C", "2i", 0.2449, 0.5528, 0.2757], ["C", "2i", 0.4406, 0.2092, 0.1352], ["O", "2i", 0.2363, 0.0765, 0.5518], ["O", "2i", 0.2907, 0.6722, 0.3171], ["O", "2i", 0.3896, 0.8894, 0.9199]]}}, "notes_on_the_results": {"notes": ["DFT reaches this structure both by itself and after a learned potential has taken the relaxation's first steps. No distortion of lower symmetry was looked for, except any that an order of spins or orbitals brings, so the crystal may be unstable against one.", "Its volume ends 6% smaller than in the measured structure from which it began. The calculation leaves out thermal and zero-point expansion.", "The strongest bonds, judged by their lengths, form separate Mn₂H₆C₁₄O₆ groups, and the shortest contact between those is H–O at 2.42 Å. Between atoms other than H it is C–O at 3.04 Å.", "No moments survive from a start with parallel spins.", "The band gap is direct, at the zone-boundary point k = (0, 0.5, 0.5). Here k is in the reciprocal axes of the conventional cell."]}, "run_times": {"relaxation_and_ground_state": ["The learned potential PET-OMat, first guess at the structure, which DFT may not use (28 atoms): 20 s on 4 vCPUs (AMD EPYC).", "r²SCAN+rVV10 single point, 2 runs (28 atoms, 36 k-points, spin-polarised): 14 to 16 s each on 16 vCPUs (AMD EPYC).", "r²SCAN+rVV10 relaxation, 4 runs (28 atoms): from 9 s (32 k-points, 2 steps) to 20 s (36 k-points, 12 steps) on 16 vCPUs, summing to 53 s.", "r²SCAN+rVV10 single point with band energies, 3 runs (28 atoms, 32 k-points): from 8 s (bands at 39 k-points) to 14 s (bands at 130 k-points) on 16 vCPUs (AMD EPYC), summing to 30 s.", "Together these used 31 vCPU-minutes."]}}